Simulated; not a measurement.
{"formula": "In4As3P", "space_group": "P-43m", "property": "point defect", "of": {"defect": "Mg on In's site"}, "method": {"name": "DD-RSH-CAM supercell at one k-point, with the atoms relaxed from where r²SCAN+rVV10 left them after a search in PBEsol, and corrected for its size, with r²SCAN+rVV10's changes of energy in a larger supercell of 96 atoms", "program": "VASP 6.6.1, with our DFT code for the band gap and the permittivities, and pydefect 0.10.1 for the correction", "known_error": "Four deep acceptors' levels were 0.4 to 1.2 eV deeper than measured; those tests had no larger supercell and no relaxation in the hybrid."}, "notes": ["Those differ slightly, which adds to the error of any difference between the runs, and can by itself fail a check.", "Charges from +1 to −1 were calculated, in a supercell of 48 atoms whose images lie 10.4 Å apart. There, at one mean-value k-point, away from Γ, VASP relaxed 13 defect structures with PBEsol, and then, with r²SCAN+rVV10, the best at each charge that the defect held. A relaxation stops, often at its first step in the second functional, once it is predicted to gain under 4 meV more in the first or 8 meV in the second, and that gain is counted. One that runs out of steps may have up to 50 meV left. The size correction (after Kumagai and Oba) uses a static permittivity of 13.9, from our DFT code's perturbation theory with r²SCAN. That functional gives this crystal a direct gap of only 0.37 eV, so the permittivity is a rough one, from a coarse k-mesh that avoids the points of high symmetry.", "Only the nearest neighbours are listed, so longer bonds may be left out.", "A shallow level's depth isn't the hybrid's own, since the model takes its mass and permittivity from the study in r²SCAN."], "caution": "Some of these results are doubtful; see the notes after them.", "structure": {"cell": {"a": 6.032}, "sites": [["In", "4e", 0.246, 0.246, 0.246], ["As", "3c", 0, 0.5, 0.5], ["P", "1a", 0, 0, 0]], "relaxed_in": "r²SCAN+rVV10", "starting_structure": "an ordered model of a disordered alloy, made by putting other elements into a structure from the Materials Project or the Crystallography Open Database and relaxing it with the learned potential PET-OMat"}, "values": {"host_band_gap_eV": 0.71, "stable_charges": [0, -1], "transition_levels": [{"charges": "0/-1", "above_valence_band_eV": 0.03, "below_conduction_band_eV": 0.69, "kind": "shallow acceptor"}]}, "ground_state": {"method": "r²SCAN+rVV10", "program": "our DFT code", "energy_above_hull_meV_per_atom": 3, "magnetic_order": "none"}, "notes_on_the_results": {"notes": ["VASP then relaxed the perfect cell and three of the defect's structures in DD-RSH-CAM, on the same lattice but without dispersion forces. The perfect cell's atoms hardly moved. The valence-band top is the perfect cell's highest level, moved by r²SCAN's step from its k-point to the true top, and the gap of 0.7 eV is DD-RSH-CAM's by our DFT code. DD-RSH-CAM's share of exact exchange falls from 100% at short range to 8% at long range, which is the inverse of the crystal's electronic permittivity, and is half way between at 0.4 Å.", "With r²SCAN+rVV10, VASP also relaxed the states that are stable or nearly so in a larger supercell, of 96 atoms whose images lie 14.8 Å apart, and corrected them likewise. That changed their energies by −0.02 eV at −1. DD-RSH-CAM wasn't run in that cell, and its energies at those charges are given the same changes.", "As the Fermi level rises through the gap, the defect's charge goes from 0 to −1. (0/−1) is shallow: no deeper state of its hole was found, and a hydrogen-like model with a calculated band mass of 0.4 free-electron masses binds it by roughly 0.028 eV. No positive state was found to be stable in the gap.", "Counting from the valence-band top, the study from r²SCAN+rVV10's energies, in HSE06's gap of 0.7 eV, has (0/−1) shallow, about 0.028 eV from the valence-band top by a hydrogen-like model.", "At a charge of −1, it has 1 P at 2.51 Å and 3 As at 2.57 Å, where In had 1 P at 2.57 Å and 3 As at 2.63 Å.", "In DD-RSH-CAM some of the charge is in a band at a charge of 0, so that state is left out.", "The defect's own relaxation in DD-RSH-CAM gained 0.03 eV at +1 and 0.00 eV at −1.", "These further numbers aren't settled. A state at a charge of 0 isn't counted, since some of the charge is in a band. If it is counted, then by DD-RSH-CAM's own states, at +1, 0 and −1, (0/−1) lies 0.28 eV inside the valence band. The energy of so spread a hole depends on the cell. At its one k-point, the perfect crystal's highest filled level lies 0.58 eV below the valence-band top, and the hole gains up to 0.14 eV by exchange with itself.", "Another form of this crystal is 1 meV per atom lower, so this one may be unstable to a distortion that this supercell can't hold.", "The remaining notes are on the crystal's structure and ground state.", "In r²SCAN+rVV10, a gap as narrow as this crystal's is often half the real one, or less."]}, "run_times": {"this_property": ["Our DFT code, r²SCAN DFPT permittivity and Born charges with their ground state (8 atoms, 256 k-points, further k-points of its own for the field's response): 25 s on 16 vCPUs (AMD EPYC).", "Our DFT code, RPA@r²SCAN dielectric matrix at one q-point with its ground state (8 atoms, 4 k-points, 916 empty bands, 150 eV screening cutoff): 16 s on 16 vCPUs (AMD EPYC).", "Our DFT code, DD-RSH-CAM single point (8 atoms, 5×5×5 k-mesh): 47 s on 16 vCPUs (AMD EPYC).", "Our DFT code, DD-RSH-CAM's screened stand-in single point with band energies (8 atoms, 5×5×5 k-mesh, bands at 2 k-points): 66 s on 16 vCPUs (AMD EPYC).", "Our DFT code, r²SCAN single point, 2 runs (8 atoms): 6 s (54 k-points) and 9 s (256 k-points) on 4 vCPUs (AMD EPYC).", "Our DFT code, r²SCAN single point with band energies, 4 runs (8 atoms, 5×5×5 k-mesh): from 6 s (bands at 2 k-points) to 11 s (bands at 4 k-points) on 4 vCPUs (AMD EPYC), summing to 37 s.", "Our DFT code, HSE06 single point with band energies (8 atoms, 5×5×5 k-mesh, bands at 2 k-points): 53 s on 16 vCPUs (AMD EPYC).", "Our DFT code, r²SCAN DFPT permittivity and Born charges with their ground state (8 atoms, 54 k-points): 2.2 min on 4 vCPUs (AMD EPYC).", "Our DFT code, r²SCAN DFPT Γ-point phonons with their ground state (8 atoms, 54 k-points): 11 min on 4 vCPUs (AMD EPYC).", "pydefect, finite-size charge corrections, 14 runs: 2 to 3 s each on 4 vCPUs, summing to 32 s.", "Its runs, timed or not, include those on the perfect crystal, and the semilocal search for the defect's structures."]}}